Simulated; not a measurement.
{"formula": "La3CoGe3", "space_group": "C2/m", "property": "orbital make-up of the electronic states", "method": {"name": "r²SCAN, with Löwdin's projections of the states", "program": "our DFT code", "known_error": "In our tests on 61 crystals, our DFT code and VASP agreed within 0.05 eV on a centre and 1 point on a share nine times in ten, but another choice of orbitals often changes a share by 10 to 60% of itself, and typically moves a centre by 0.1 eV, or by 0.3 for an early metal's d and 0.7 for a metal's p."}, "notes": ["Our DFT code projects the states on free atoms' orbitals, made orthogonal by Löwdin's method, and our own script averages over energy, so counts and shares are approximate.", "A shell's centre is the mean energy of the middle 80% of its filled states, over all its element's atoms, and its marks are the means around their 10% and 90% points. Its count includes its share of the bonds, so a formally empty shell has one too.", "Energies are from the Fermi level, and states are counted down to −12 eV, or −17 for La 5d, Ge 4s and Ge 4p. A shell may have gaps between its marks, so its centre is a mean and needn't be a level. Weight in a distant band can pull a mark far out, and the centre too.", "Densities of states are of both spins, and are converged to about 5%, except beside narrow peaks and in dips. Those at the Fermi level are averaged over about 0.1 eV, so beside a steep edge they take in its tail.", "The rest of the states lies in shells that aren't named, such as most elements' outer s, or in no orbital, as between the atoms. Most metals' empty p shells aren't projected on, so their neighbours' counts and shares take in part of that weight.", "The d shell of La is wide enough to take in part of the neighbours' states, so its weight in the filled states and at the Fermi level can be too high.", "The f shell of La is empty in the free atom, so its count is mixed in from other states, and its weight in the filled states and at the Fermi level depends much on the projection.", "The remaining notes are on the crystal's structure and ground state.", "r²SCAN puts the magnetic metals Cr, Fe and Co too low in energy beside many of their compounds, so one that has been made can seem unstable, most of all where that element is among its competing phases.", "r²SCAN can give a metal moments that are too large, or that the real one lacks, and can choose the wrong order."], "values": {"filled_shells": {"La 5d": {"electrons_per_atom": 2.2, "centre_eV": -1.95, "lower_mark_eV": -6.9, "upper_mark_eV": -0.3}, "La 4f": {"electrons_per_atom": 0.1, "centre_eV": -1.47, "lower_mark_eV": -4.7, "upper_mark_eV": -0.2}, "Co 3d": {"electrons_per_atom": 7.7, "centre_eV": -2.11, "lower_mark_eV": -3.4, "upper_mark_eV": -0.6}, "Ge 4s": {"electrons_per_atom": 1.4, "centre_eV": -8.3, "lower_mark_eV": -9.7, "upper_mark_eV": -5.5}, "Ge 4p": {"electrons_per_atom": 2.9, "centre_eV": -2.28, "lower_mark_eV": -4.7, "upper_mark_eV": -0.7}}, "states_at_the_fermi_level_per_eV_per_atom": 0.54, "mean_states_per_eV_per_atom_in_ranges_from_the_fermi_level": {"−1.5 to 0 eV": 0.8, "−0.3 to 0 eV": 0.62, "0 to 0.3 eV": 0.42, "0 to 1.5 eV": 0.71}, "shares_at_the_fermi_level_percent": {"La 5d": 49, "Co 3d": 23, "Ge 4p": 16, "La 4f": 5, "Ge 4s": 1, "the rest": 6}, "states_at_the_fermi_level_per_eV_per_atom_of_its_element": {"La 5d": 0.61, "La 4f": 0.061, "Co 3d": 0.86, "Ge 4s": 0.014, "Ge 4p": 0.2}}, "structure": {"cell": {"a": 11.494, "b": 4.41, "c": 14.516, "beta": 111.27}, "sites": [["La", "4i", 0.0328, 0, 0.3874], ["La", "4i", 0.1027, 0, 0.9198], ["La", "4i", 0.2484, 0, 0.2281], ["Co", "4i", 0.2668, 0, 0.5917], ["Ge", "4i", 0.3377, 0, 0.4523], ["Ge", "4i", 0.3906, 0, 0.9239], ["Ge", "4i", 0.4453, 0, 0.757]], "relaxed_in": "r²SCAN", "starting_structure": "a calculated one from the Alexandria database"}, "ground_state": {"method": "r²SCAN", "program": "our DFT code", "energy_above_hull_meV_per_atom": 58, "magnetic_order": "antiferromagnetic"}, "notes_on_the_results": {"notes": ["Within 1.5 eV of the Fermi level the density of states, per eV and atom and averaged over about 0.1 eV, is highest (1.04) at −0.85 eV. Within 1.5 eV of the Fermi level it is lowest (0.40) at +0.20 eV."]}, "run_times": {"this_property": ["Our DFT code, r²SCAN single point with density of states, with its SCF unconverged (28 atoms, 96 k-points, 450-point k-mesh for the density of states, spin-polarised): 5.5 min on 16 vCPUs (AMD EPYC).", "Our DFT code, r²SCAN single point with density of states (28 atoms, 96 k-points, 450-point k-mesh for the density of states, spin-polarised): 9.5 min on 32 vCPUs (AMD EPYC).", "Together these used 6.5 vCPU-hours."]}}